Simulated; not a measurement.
{"formula": "VMoPt6", "space_group": "C2/m", "property": "relaxed structure and formation energy", "method": {"name": "r²SCAN", "program": "our DFT code", "known_error": "On magnetic metals in our tests, it missed measured formation enthalpies by 0.08 eV per atom and volumes by 2% on average. Its competing phases and elements may have used any of our builds. Put on one zero, their energies agreed within 0.13 meV per atom in nine of ten, but about one magnetic run in fifty ended in another state."}, "notes": ["A learned potential took the relaxation's first steps, and DFT finished it. No distortion of lower symmetry was looked for, except any that an order of spins or orbitals brings, so the crystal may be unstable against one.", "The values with spin–orbit coupling rest on a further run, with no atom moved and the spins started along c. All the others leave it out. In our tests on six compounds, our DFT code and VASP differed by 0.01 eV per atom on average in the coupling's effect on the formation energy.", "The hull is built from a list of measured and predicted phases of these elements, in the same method. Most of those were relaxed by a learned potential and then loosely by DFT, which in a few left the potential's cell as it was.", "In our tests the cohesive energies of 22 transition metals missed by 0.4 eV per atom on average, and a compound carries its elements' errors in proportion.", "The states at the Fermi level are averaged over about 0.1 eV.", "A label such as Pt1 counts that element's sites, in the structure's order.", "The formation energy is relative to bcc V, bcc Mo and fcc Pt.", "Our list of phases has no other structure of this formula, so none was compared.", "r²SCAN can give a metal moments that are too large, or that the real one lacks, and can choose the wrong order."], "caution": "Some of these results are doubtful; see the notes after them.", "values": {"formation_energy_eV_per_atom": -0.411, "energy_above_hull_meV_per_atom": 11, "cohesive_energy_eV_per_atom": 5.96, "band_gap_eV": 0.0, "states_at_fermi_level_per_eV_per_atom": 0.53, "unenhanced_sommerfeld_coefficient_mJ_per_K2_per_mol_of_atoms": 1.25, "density_g_per_cm3": 18.22, "volume_Å3_per_atom": 15.01, "magnetic_order": "antiferromagnetic", "kind_of_order_is_decided_in_this_method": false, "net_moment_μB_per_formula_unit": 0.0, "formation_energy_with_spin_orbit_eV_per_atom": -0.392, "band_gap_with_spin_orbit_eV": 0.0, "states_at_fermi_level_with_spin_orbit_per_eV_per_atom": 0.63, "dimensions_of_bonding": 3, "is_polar": false, "nearest_neighbours_Å": {"Mo–Pt": 2.73, "Pt–Pt": 2.74, "V–Pt": 2.75}, "neighbours": {"V": "12 Pt (4 at 2.75 and 8 at 2.78 Å) [cuboctahedron]", "Mo": "12 Pt (4 at 2.73, 4 at 2.78 and 4 at 2.79 Å) [cuboctahedron]", "Pt1": "8 Pt at 2.74 to 2.79 Å, 1 V at 2.78 Å and 3 Mo (1 at 2.78 and 2 at 2.79 Å) [cuboctahedron]", "Pt2": "8 Pt (4 at 2.74, 3 at 2.78 and 1 at 2.80 Å), 3 V at 2.78 Å and 1 Mo at 2.78 Å [cuboctahedron]", "Pt3": "2 Mo at 2.73 Å, 2 V at 2.75 Å and 8 Pt at 2.76 to 2.80 Å [cuboctahedron]"}, "shortest_distances_of_other_pairs_Å": {"V–Mo": 3.87, "V–V": 3.88, "Mo–Mo": 3.88}, "lowest_mixture_of_other_formulas": [{"formula": "MoPt2", "space_group": "Immm", "share_of_atoms": 0.375, "formation_energy_eV_per_atom": -0.387, "structure_is_from": "the Materials Project"}, {"formula": "VPt5", "space_group": "Cmmm", "share_of_atoms": 0.375, "formation_energy_eV_per_atom": -0.39, "structure_is_from": "Alexandria"}, {"formula": "VPt3", "space_group": "Pm-3m", "share_of_atoms": 0.25, "formation_energy_eV_per_atom": -0.524, "structure_is_from": "the Materials Project"}], "energy_above_that_mixture_meV_per_atom": 11}, "structure": {"cell": {"a": 8.874, "b": 3.885, "c": 7.742, "beta": 115.88}, "sites": [["V", "2a", 0, 0, 0], ["Mo", "2c", 0, 0, 0.5], ["Pt", "4i", 0.2496, 0, 0.3747], ["Pt", "4i", 0.2504, 0, 0.8754], ["Pt", "4i", 0.4986, 0, 0.2512]], "relaxed_in": "r²SCAN", "before_relaxation": {"source": "a calculated one from the Alexandria database", "space_group": "C2/m", "cell": {"a": 8.913, "b": 3.908, "c": 7.806, "beta": 115.99}, "sites": [["V", "2a", 0, 0, 0], ["Mo", "2c", 0, 0, 0.5], ["Pt", "4i", 0.2492, 0, 0.3738], ["Pt", "4i", 0.2503, 0, 0.8758], ["Pt", "4i", 0.4991, 0, 0.2487]]}}, "notes_on_the_results": {"notes": ["The magnetic order is undecided, since the lowest states are too close to rank with confidence.", "A non-collinear magnetic order, of which none was calculated, is likely to be lower."]}, "run_times": {"relaxation_and_ground_state": ["The learned potential PET-OMat, first guess at the structure, which DFT may not use (8 atoms): 8 s on 4 vCPUs (Intel Xeon).", "Our DFT code, r²SCAN single point, 2 runs (8 atoms): 12 s (100 k-points, spin-polarised) and 23 s (400 k-points, light settings) on 4 vCPUs (AMD EPYC).", "Our DFT code, r²SCAN single point, 15 runs (spin-polarised): from 8 s (8 atoms, 576 k-points, light settings) to 1.7 min (32 atoms, 144 k-points, light settings) on 16 vCPUs (AMD EPYC), summing to 7.9 min.", "Our DFT code, r²SCAN relaxation, 2 runs (spin-polarised): 21 s (8 atoms, 375 k-points, 5 steps) and 41 s (16 atoms, 160 k-points, 4 steps) on 16 vCPUs (AMD EPYC).", "Our DFT code, r²SCAN single point with band energies (16 atoms, 400 k-points, bands at 452 k-points, spin-polarised): 2.4 min on 16 vCPUs (AMD EPYC).", "Our DFT code, r²SCAN single point with density of states (16 atoms, 96 k-points, 768-point k-mesh for the density of states, spin-polarised): 52 s on 16 vCPUs (AMD EPYC).", "Our DFT code, r²SCAN+SOC single point with density of states (16 atoms, 96 k-points, 768-point k-mesh for the density of states): 4.6 min on 16 vCPUs (AMD EPYC).", "Together these used 4.5 vCPU-hours."]}}